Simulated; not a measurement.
{"series": "Ions by the loss of hfac from MMe2(hfac), in the gas", "what_changes": "the central atom, M", "about": "These values are gathered from the members' own records, and the series may have further members that aren't given here. A pair of members is compared in the methods that have both. The methods disagree on it if two put it in opposite orders, each by more than any stated margin, and it's otherwise too close to tell if one is within that margin. Signs are counted likewise. A percentage is null where the mean size is within the margin. Agreement between methods doesn't show that they're right.", "quantities": [{"quantity": "the threshold at 0 K of dissociative attachment, with the electron on what is lost, in eV", "methods_and_checks": ["A threshold is the least energy that an electron has to bring for the parts at rest, with no barrier or resonance calculated, and a negative one means that the step gives out energy. Single points in PySCF, in a triple-zeta basis with diffuse functions (quadruple zeta for CCSD(T)), on ωB97X-D3(BJ) structures, with a shared spin–orbit shift and, unless the value is vertical, zero-point energy. A member may never have been made. Each ion has the lowest form that any start reached. Other isomers weren't searched for, and may lie lower. Thresholds of attachment aren't checked against measurements."], "members": [{"member": "e⁻ + BMe2(hfac) → BMe2 + hfac⁻", "ωB97M-V": 1.67, "PBE0-D3(BJ)": 1.53, "r²SCAN-D4": 1.39, "B2GP-PLYP-D3(BJ)": 1.55}, {"member": "e⁻ + AlMe2(hfac) → AlMe2 + hfac⁻", "ωB97M-V": 2.06, "PBE0-D3(BJ)": 1.85, "r²SCAN-D4": 1.87, "B2GP-PLYP-D3(BJ)": 1.98}, {"member": "e⁻ + GaMe2(hfac) → GaMe2 + hfac⁻", "ωB97M-V": 0.88, "PBE0-D3(BJ)": 0.82, "r²SCAN-D4": 0.83, "B2GP-PLYP-D3(BJ)": 0.97}, {"member": "e⁻ + InMe2(hfac) → InMe2 + hfac⁻", "ωB97M-V": 0.44, "PBE0-D3(BJ)": 0.35, "r²SCAN-D4": 0.35, "B2GP-PLYP-D3(BJ)": 0.47}], "agreement": {"margin": 0.05, "all methods": {"on_each_member's_sign": {"agree": 4, "disagree": 0}, "on_each_pair's_order": {"agree": 6, "disagree": 0}}, "PBE0-D3(BJ) against ωB97M-V": {"on_each_member's_sign": {"agree": 4, "disagree": 0}, "on_each_pair's_order": {"agree": 6, "disagree": 0}, "mean_difference": -0.125, "mean_absolute_difference_as_percent_of_the_mean_size": 9.9, "mean_absolute_difference_in_changes_between_members_as_percent_of_their_mean_size": 8.8}, "r²SCAN-D4 against ωB97M-V": {"on_each_member's_sign": {"agree": 4, "disagree": 0}, "on_each_pair's_order": {"agree": 6, "disagree": 0}, "mean_difference": -0.153, "mean_absolute_difference_as_percent_of_the_mean_size": 12.1, "mean_absolute_difference_in_changes_between_members_as_percent_of_their_mean_size": 14.0}, "B2GP-PLYP-D3(BJ) against ωB97M-V": {"on_each_member's_sign": {"agree": 4, "disagree": 0}, "on_each_pair's_order": {"agree": 6, "disagree": 0}, "mean_difference": -0.02, "mean_absolute_difference_as_percent_of_the_mean_size": 6.3, "mean_absolute_difference_in_changes_between_members_as_percent_of_their_mean_size": 13.1}}}, {"quantity": "the threshold at 0 K of dissociative ionisation, in eV", "methods_and_checks": ["A threshold is the least energy that an electron has to bring for the parts at rest, with no barrier or resonance calculated, and a negative one means that the step gives out energy. Single points in PySCF, in a triple-zeta basis with diffuse functions (quadruple zeta for CCSD(T)), on ωB97X-D3(BJ) structures, with a shared spin–orbit shift and, unless the value is vertical, zero-point energy. A member may never have been made. Each ion has the lowest form that any start reached. Other isomers weren't searched for, and may lie lower. The check that follows covers only the members that are marked as within it. On 16 measured thresholds of dissociative ionisation (of halomethanes, three hydrides and three carbonyls), ωB97M-V is off by a mean of 0.25 eV (2.1%), which passes the limit of 3% that was set beforehand, as do its trends."], "members": [{"member": "e⁻ + BMe2(hfac) → BMe2⁺ + hfac + 2 e⁻", "ωB97M-V": 11.54, "PBE0-D3(BJ)": 11.59, "r²SCAN-D4": 11.52, "B2GP-PLYP-D3(BJ)": 11.72}, {"member": "e⁻ + AlMe2(hfac) → AlMe2⁺ + hfac + 2 e⁻", "ωB97M-V": 12.06, "PBE0-D3(BJ)": 12.04, "r²SCAN-D4": 12.14, "B2GP-PLYP-D3(BJ)": 12.26}, {"member": "e⁻ + GaMe2(hfac) → GaMe2⁺ + hfac + 2 e⁻", "ωB97M-V": 10.77, "PBE0-D3(BJ)": 10.72, "r²SCAN-D4": 10.85, "B2GP-PLYP-D3(BJ)": 11.02}, {"member": "e⁻ + InMe2(hfac) → InMe2⁺ + hfac + 2 e⁻", "ωB97M-V": 10.26, "PBE0-D3(BJ)": 10.15, "r²SCAN-D4": 10.27, "B2GP-PLYP-D3(BJ)": 10.43}], "agreement": {"margin": 0.05, "all methods": {"on_each_member's_sign": {"agree": 4, "disagree": 0}, "on_each_pair's_order": {"agree": 6, "disagree": 0}}, "PBE0-D3(BJ) against ωB97M-V": {"on_each_member's_sign": {"agree": 4, "disagree": 0}, "on_each_pair's_order": {"agree": 6, "disagree": 0}, "mean_difference": -0.0325, "mean_absolute_difference_as_percent_of_the_mean_size": 0.5, "mean_absolute_difference_in_changes_between_members_as_percent_of_their_mean_size": 8.3}, "r²SCAN-D4 against ωB97M-V": {"on_each_member's_sign": {"agree": 4, "disagree": 0}, "on_each_pair's_order": {"agree": 6, "disagree": 0}, "mean_difference": 0.0375, "mean_absolute_difference_as_percent_of_the_mean_size": 0.4, "mean_absolute_difference_in_changes_between_members_as_percent_of_their_mean_size": 6.0}, "B2GP-PLYP-D3(BJ) against ωB97M-V": {"on_each_member's_sign": {"agree": 4, "disagree": 0}, "on_each_pair's_order": {"agree": 6, "disagree": 0}, "mean_difference": 0.2, "mean_absolute_difference_as_percent_of_the_mean_size": 1.8, "mean_absolute_difference_in_changes_between_members_as_percent_of_their_mean_size": 4.2}}}, {"quantity": "the threshold at 0 K of dissociative attachment, with the electron on what remains, in eV", "methods_and_checks": ["A threshold is the least energy that an electron has to bring for the parts at rest, with no barrier or resonance calculated, and a negative one means that the step gives out energy. Single points in PySCF, in a triple-zeta basis with diffuse functions (quadruple zeta for CCSD(T)), on ωB97X-D3(BJ) structures, with a shared spin–orbit shift and, unless the value is vertical, zero-point energy. A member may never have been made. Each ion has the lowest form that any start reached. Other isomers weren't searched for, and may lie lower. Thresholds of attachment aren't checked against measurements."], "members": [{"member": "e⁻ + BMe2(hfac) → BMe2⁻ + hfac", "ωB97M-V": 5.62, "PBE0-D3(BJ)": 5.63, "r²SCAN-D4": 5.56, "B2GP-PLYP-D3(BJ)": 5.76}, {"member": "e⁻ + AlMe2(hfac) → AlMe2⁻ + hfac", "ωB97M-V": 5.14, "PBE0-D3(BJ)": 5.06, "r²SCAN-D4": 5.16, "B2GP-PLYP-D3(BJ)": 5.35}, {"member": "e⁻ + GaMe2(hfac) → GaMe2⁻ + hfac", "ωB97M-V": 3.91, "PBE0-D3(BJ)": 3.93, "r²SCAN-D4": 3.96, "B2GP-PLYP-D3(BJ)": 4.21}, {"member": "e⁻ + InMe2(hfac) → InMe2⁻ + hfac", "ωB97M-V": 3.21, "PBE0-D3(BJ)": 3.18, "r²SCAN-D4": 3.2, "B2GP-PLYP-D3(BJ)": 3.41}], "agreement": {"margin": 0.05, "all methods": {"on_each_member's_sign": {"agree": 4, "disagree": 0}, "on_each_pair's_order": {"agree": 6, "disagree": 0}}, "PBE0-D3(BJ) against ωB97M-V": {"on_each_member's_sign": {"agree": 4, "disagree": 0}, "on_each_pair's_order": {"agree": 6, "disagree": 0}, "mean_difference": -0.02, "mean_absolute_difference_as_percent_of_the_mean_size": 0.8, "mean_absolute_difference_in_changes_between_members_as_percent_of_their_mean_size": 4.0}, "r²SCAN-D4 against ωB97M-V": {"on_each_member's_sign": {"agree": 4, "disagree": 0}, "on_each_pair's_order": {"agree": 6, "disagree": 0}, "mean_difference": 0.0, "mean_absolute_difference_as_percent_of_the_mean_size": 0.8, "mean_absolute_difference_in_changes_between_members_as_percent_of_their_mean_size": 4.3}, "B2GP-PLYP-D3(BJ) against ωB97M-V": {"on_each_member's_sign": {"agree": 4, "disagree": 0}, "on_each_pair's_order": {"agree": 6, "disagree": 0}, "mean_difference": 0.212, "mean_absolute_difference_as_percent_of_the_mean_size": 4.8, "mean_absolute_difference_in_changes_between_members_as_percent_of_their_mean_size": 5.8}}}]}